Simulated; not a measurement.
{"material": "amorphous Si₅₆Ca₄₄ oxide", "nominal_atomic_percent": {"Ca": 17.19, "O": 60.94, "Si": 21.88}, "how_its_cells_were_made": "The learned potential PET-MAD-S 1.6 cooled 6 melts of about 100 atoms (starting temperature 3600 to 4000 K) at 79 to 88 K/ps, with its pressure corrected to DFT's, to 45% of their starting temperature, and then to 300 K in a few ps. VASP, in r²SCAN+rVV10 without spin, then relaxed each glass's atoms and volume at 0 K. Springs kept the hot anions from pairing. So fast a quench leaves more disorder than a real glass has, and the composition may really crystallise or unmix.", "cell": "Number 6 of 6. One cell's values scatter about the glass's.", "atoms_in_the_cell": {"Ca": 17, "O": 61, "Si": 22}, "structure": {"method": "A learned potential's quench, last relaxed in r²SCAN+rVV10 by our DFT code.", "cubic_cell_side_angstrom": 11.242, "positions_angstrom": {"Ca": [[4.63, 9.77, 6.87], [9.71, 9.63, 7.39], [9.96, 5.6, 6.38], [7.61, 7.95, 3.75], [0.25, 9.41, 10.87], [3.05, 7.3, 9.11], [7.34, 4.95, 2.19], [1.98, 1.84, 0.05], [10.19, 10.18, 2.57], [6.96, 10.02, 9.29], [1.75, 4.92, 3.94], [2.89, 0.97, 4.19], [6.4, 2.63, 7.36], [9.05, 1.51, 4.18], [10.46, 6.74, 2.14], [8.58, 4.27, 10.28], [5.87, 7.29, 0.47]], "O": [[2.93, 2.3, 2.15], [9.41, 0.98, 2.05], [4.58, 4.69, 6.68], [7.87, 4.32, 6.58], [4.09, 3.64, 0.2], [5.04, 3.96, 9.07], [10.71, 7.96, 6.34], [0.36, 4.16, 7.55], [7.53, 2.36, 9.2], [1.21, 3.43, 9.94], [5.03, 11.15, 2.62], [6.29, 0.41, 7.14], [6.12, 10.28, 4.95], [2.8, 10.02, 2.61], [1.77, 2.9, 4.87], [3.57, 11.13, 0.25], [5.51, 3.07, 2.31], [0.28, 0.79, 4.07], [6.51, 4.84, 11.21], [9.35, 4.37, 1.45], [10.54, 2.51, 5.86], [3.8, 6.17, 4.72], [2.32, 9.25, 9.97], [9.37, 1.89, 10.82], [10.51, 8.36, 9.09], [10.67, 3.29, 3.55], [6.24, 6.27, 5.58], [4.8, 9.01, 1.04], [9.54, 9.15, 0.72], [0.76, 8.51, 1.74], [9.92, 8.33, 3.82], [8.63, 11.16, 5.7], [0.14, 6.27, 4.52], [6.86, 1.29, 3.7], [8.42, 5.8, 4.37], [2.79, 0.56, 9.21], [0.17, 0.24, 0.36], [4.23, 7.41, 7.06], [3.48, 2.52, 7.64], [2.98, 7.37, 2.67], [1.27, 8.67, 4.32], [9.8, 6.74, 10.99], [3.07, 0.1, 6.53], [0.06, 2.6, 1.11], [8.89, 11.16, 9.01], [4.7, 9.93, 9.17], [6.77, 3.84, 4.29], [0.69, 6.14, 9.41], [3.65, 4.88, 2.52], [8.06, 7.12, 1.58], [7.5, 8.18, 10.44], [4.36, 6.13, 10.46], [9.93, 2.31, 8.37], [2.65, 5.03, 8.37], [0.64, 5.02, 1.99], [7.35, 9.3, 7.1], [4.66, 2.23, 4.81], [7.6, 10.06, 2.84], [1.05, 1.49, 7.54], [9.47, 5.76, 8.62], [5.65, 6.61, 2.74]], "Si": [[2.62, 1.11, 7.67], [5.04, 4.67, 10.57], [7.33, 5.05, 5.28], [10.37, 6.81, 9.43], [4.7, 6.22, 6.09], [4.09, 10.27, 1.59], [3.85, 4.04, 7.96], [1.14, 4.63, 8.95], [10.31, 1.33, 0.79], [7.2, 10.68, 6.24], [3.4, 10.44, 9.96], [4.14, 6.34, 3.11], [10.79, 3.86, 1.98], [6.44, 10.93, 3.44], [5.82, 2.57, 3.84], [11.12, 2.58, 7.38], [8.87, 1.48, 9.31], [8.66, 7.91, 0.27], [3.99, 3.43, 1.82], [0.34, 2.31, 4.54], [1.93, 8.63, 2.81], [11.13, 7.84, 4.8]]}}, "density": {"method": "The volume that VASP's r²SCAN+rVV10 gave after the learned potential's quench.", "known_error": "It was 4% from the measured density (root mean square) in 45 oxide glasses and dense films.", "g_per_cm3": 2.66}, "thermal_conductivity": {"method": "Calculated by the harmonic theory of Allen and Feldman, in r²SCAN+rVV10 without spin, by our plane-wave PAW DFT code. That relaxed the cell's atoms again at its volume, to 0.003 eV/Å, and found its force constants by perturbation theory, at 500 eV and Γ. They were interpolated to 4×4×4 wavevectors, with the long-ranged forces of the Born charges. A mode's diffusivity sums its couplings to the others by the heat flux, and we gave that sum's delta function a Gaussian's standard deviation of 1.2 meV, which is four spacings of the lower half of the modes. The modes have Bose–Einstein statistics, and the structure is frozen at every temperature. Anharmonicity, the long free paths of sound waves, any electrons' heat and a film's interfaces are left out.", "known_error": "It usually reads low, and it failed its check on films. For about 55 bulk oxide glasses at room temperature, it gave a median 0.8 of the measured value, and 0.65 to 1.1 for eight in ten. About a quarter of those were measured as diffusivities, which we multiplied by our own heat capacities. For 19 oxide and nitride films the median was 0.8 too, but that range was 0.5 to 1.6, and it predicted the changes between one laboratory's films no better than assuming none. In–Zn and In–Ga–Zn oxides read 0.45 to 0.75, and no oxide of Hf or Zr could be checked. Other temperatures are nearly unchecked, and the cold values can be much lower still, as Si₃N₄'s was at 100 K.", "at_300_k_w_per_m_k": 0.789, "along_x_y_and_z_at_300_k_w_per_m_k": [0.747, 0.73, 0.89], "by_temperature_w_per_m_k": {"100 K": 0.443, "150 K": 0.588, "200 K": 0.681, "250 K": 0.743, "300 K": 0.789, "400 K": 0.849, "500 K": 0.886, "600 K": 0.909}}, "dielectric_response": {"method": "Perturbation theory in r²SCAN+rVV10 by our DFT code, on a shifted 2×2×2 mesh, with the ions' part from the harmonic modes at Γ. One soft mode can dominate that part in a cell.", "known_error": "These weren't themselves checked against measurements. In 356 oxide cells both constants were a median 2% above those of a method in VASP, whose static constant erred by about 25% against measured oxides. That one was 1.6 to 1.8 times too high for five of nine films with much La or Zr, and only 0.4 to 0.6 of the four highest measured constants, those of Nb₂O₅, SrTa₂O₆, LaLuO₃ and a bismuth borate.", "electronic_dielectric_constant": 2.56, "static_dielectric_constant": 8.31, "mean_born_charges_e": {"Ca": 2.34, "O": -1.75, "Si": 3.05}}, "run_times": ["r²SCAN+rVV10 relaxation, perturbation theory with a field and Allen–Feldman sums in our DFT code (100 atoms): 410 s on 16 vCPUs (AMD EPYC)."]}